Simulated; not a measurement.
{"material": "Au₃In on Ge(110)", "family": "metallic compounds on silicon and germanium", "design": {"semiconductor": "Ge", "face": "(110)", "contact": "Au3In"}, "name": "Au₃In on Ge(110)", "semiconductor": "Ge", "semiconductor_face": "(110)", "contact": "Au3In", "contact_structure": "relaxed from COD 1510500", "contact_space_group": "Pmmn", "spin": "none, so any magnetic order is left out", "terminating_element": null, "segregated_element": null, "method": "Periodic cells of alternating semiconductor and contact, each with two interfaces and its own orientation of the contact, which takes the strain. The learned potential PET-MAD chose each cell's endings and arrangement. Our DFT code then relaxed all but the semiconductor's middle in r²SCAN (PAW, 480 eV). A barrier joins r²SCAN's Fermi level to the bulk's HSE06 band edges through the electrostatic potential in that middle, with spin–orbit coupling in the valence edge. It and the interface energy are means of the cell's two interfaces. The interface energy is against the bulk semiconductor and the strained contact, whose strain energy is the learned potential's, at the chemical potentials given, which are in the middle of any range that is left free, and against the pure element for any added atoms. That with no reservoir has each cell at the potentials that favour it least, of those that the two crystals allow. A relaxation has settled once its forces are under 0.12 eV/Å and the next step promises under 0.03 eV, or once they are under 0.35 eV/Å and two steps have gained under 0.03 eV.", "check_against_measurements": {"summary": "This method failed its comparison with measurements on such contacts. Against published barriers of 12 compound contacts on Si and Ge, half of them sputtered nitrides and most with one reading, it was 0.30 eV off (root mean square). The difference between two contacts was 0.36 eV off, which is worse than the 0.26 eV of predicting none, and had the right sign in only 7 of 18 pairs that differ by 0.2 eV or more. Three of the nitrides, including the worst miss, had an amorphous layer at the interface, which the calculation lacks, but it fails without them too. SiGe and interface energies are unchecked. So these values are this method's, and aren't known to be a real contact's.", "properties": {}}, "known_limit": "In the comparison with measurements, six of the seven contacts on Ge whose electron barriers were calculated under 0.35 eV measure 0.49 to 0.60 eV. So a low calculated electron barrier on Ge, or a high one for holes, is probably not a real contact's.", "notes": ["every interface is clean and at 0 K; the search lets the outer 3 to 4 Å of each crystal mix, which for a reactive metal can take up most or all of the contact, as that may be only 11 Å thick", "the search is short and can miss the lowest arrangement, and the barriers have no image lowering or band bending", "the k-mesh is shifted to leave out the zone's centre, so states at a band's very edge aren't sampled; a negative barrier means that the Fermi level lies in the band, and its size is rough", "VASP supplied the band edges' small steps from the k-mesh to the true extrema, and the spin–orbit shift"], "caution": "Some of these results are doubtful; see the notes after them.", "electron_barrier_eV": 0.66, "hole_barrier_eV": -0.0, "hse06_band_gap_eV": 0.65, "interface_energy_J_per_m2": 0.38, "interface_energy_with_no_reservoir_J_per_m2": 0.46, "values_are": "means over the cells", "cells_without_a_result": 0, "barrier_standard_error_eV": 0.07, "barrier_standard_error_is": "from the 0.14 eV by which such a contact's cells usually scatter", "chemical_potentials_against_the_elements_eV": {"Ge": 0.0, "Au": -0.1, "In": -0.29}, "cells": [{"contact_face": "(001)", "contact_strains_percent": [6.1, -5.9], "area_angstrom2": 113.9, "formula": "Au61Ge150In24", "electron_barrier_eV": 0.67, "hole_barrier_eV": -0.02, "interface_energy_J_per_m2": 0.4, "k_mesh": [6, 2, 1], "largest_force_eV_per_angstrom": 0.048, "relaxation_settled": true, "thickest_mixed_layer_angstrom": 0.0, "contact_atoms": 85, "contact_atoms_over_3.6_angstrom_from_the_semiconductors": 64, "structure_from_the_learned_potential": {"lattice_angstrom": [[0.0, 5.676, 0.0], [-20.067, 0.0, 0.0], [4.2, -0.505, 45.213]], "species": ["Au", "In", "Au", "In", "In", "Au", "Au", "In", "In", "In", "In", "Au", "In", "Au", "Au", "Au", "Au", "Au", "Au", "Ge", "Ge", "Ge", "Ge", "Ge", "Ge", "Ge", "Ge", "Ge", "Ge", "Ge", "Ge", "Ge", "Ge", "Ge", "Ge", "Ge", "Ge", "Ge", "Ge", "Ge", "Ge", "Ge", "Ge", "Ge", "Ge", "Ge", "Ge", "Ge", "Ge", "Ge", "Ge", "Ge", "Ge", "Ge", "Ge", "Ge", "Ge", "Ge", "Ge", "Ge", "Ge", "Ge", "Ge", "Ge", "Ge", "Ge", "Ge", "Ge", "Ge", "Ge", "Ge", "Ge", "Ge", "Ge", "Ge", "Ge", "Ge", "Ge", "Ge", "Ge", "Ge", "Ge", "Ge", "Ge", "Ge", "Ge", "Ge", "Ge", "Ge", "Ge", "Ge", "Ge", "Ge", "Ge", "Ge", "Ge", "Ge", "Ge", "Ge", "Ge", "Ge", "Ge", "Ge", "Ge", "Ge", "Ge", "Ge", "Ge", "Ge", "Ge", "Ge", "Ge", "Ge", "Ge", "Ge", "Ge", "Ge", "Ge", "Ge", "Ge", "Ge", "Ge", "Ge", "Ge", "Ge", "Ge", "Ge", "Ge", "Ge", "Ge", "Ge", "Ge", "Ge", "Ge", "Ge", "Ge", "Ge", "Ge", "Ge", "Ge", "Ge", "Ge", "Ge", "Ge", "Ge", "Ge", "Ge", "Ge", "Ge", "Ge", "Ge", "Ge", "Ge", "Ge", "Ge", "Ge", "Ge", "Ge", "Ge", "Ge", "Ge", "Ge", "Ge", "Ge", "Ge", "Ge", "Ge", "Ge", "Ge", "Au", "Au", "Au", "Au", "Au", "Au", "In", "In", "In", "In", "In", "In", "Au", "Au", "Au", "In", "In", "Au", "Au", "Au", "Au", "Au", "Au", "Au", "Au", "Au", "Au", "Au", "Au", "Au", "Au", "Au", "Au", "Au", "Au", "Au", "Au", "Au", "In", "In", "In", "In", "In", "In", "In", "In", "Au", "Au", "Au", "Au", "Au", "Au", "Au", "Au", "Au", "Au", "Au", "Au", "Au", "Au", "Au", "Au", "Au", "Au", "Au", "Au"], "cartesian_positions_angstrom": [[-5.674, 2.195, -18.661], [-15.876, 5.248, -18.398], [-10.933, 2.266, -18.339], [-0.682, 5.168, -17.971], [-5.781, 5.096, -18.347], [-0.718, 2.259, -18.125], [-15.872, 2.341, -18.239], [-10.65, 5.143, -18.209], [-3.237, 2.157, -16.556], [-13.483, 2.266, -16.573], [-8.471, 2.174, -16.6], [-12.974, 5.055, -16.585], [-18.316, 2.625, -16.446], [-3.639, 4.969, -16.477], [-8.121, 4.984, -16.528], [-15.819, 3.952, -15.982], [-5.878, 3.161, -15.988], [-0.887, 3.649, -15.649], [-10.841, 3.44, -15.692], [-18.116, 1.236, -14.173], [-0.108, 5.508, -14.14], [-11.941, 5.508, -14.19], [-16.049, 5.557, -14.142], [-3.934, 0.139, -14.137], [-8.029, 0.127, -14.171], [-1.855, 1.609, -14.08], [-14.009, 1.28, -14.113], [-10.124, 1.555, -14.1], [-5.984, 1.551, -14.088], [-18.096, 2.756, -12.157], [-14.034, 2.787, -12.121], [-8.046, 4.31, -12.139], [-16.07, 4.182, -12.103], [-3.983, 4.323, -12.116], [0.005, 4.266, -12.015], [-12.042, 4.236, -12.061], [-1.998, 2.876, -11.988], [-6.01, 2.92, -12.061], [-10.034, 2.844, -12.011], [-18.044, 1.416, -10.077], [-16.058, 5.629, -10.082], [-14.06, 1.409, -10.075], [-4.018, 0.017, -10.066], [-8.015, 0.009, -10.08], [-12.049, 5.674, -10.059], [-2.003, 1.419, -10.018], [-20.048, 5.681, -10.017], [-6.017, 1.462, -10.06], [-10.028, 1.414, -10.022], [-18.048, 2.826, -8.046], [-14.052, 2.822, -8.047], [-4.018, 4.27, -8.046], [-8.021, 4.27, -8.051], [-2.009, 2.844, -8.022], [-12.047, 4.257, -8.041], [-16.049, 4.258, -8.037], [-20.056, 4.252, -8.023], [-6.021, 2.84, -8.027], [-10.031, 2.842, -8.026], [-14.047, 1.419, -6.02], [-10.033, 1.419, -6.02], [-6.02, 1.419, -6.02], [-2.007, 1.419, -6.02], [-18.06, 1.419, -6.02], [-12.04, 0.0, -6.02], [-8.027, 0.0, -6.02], [-4.013, 0.0, -6.02], [0.0, 0.0, -6.02], [-16.053, 0.0, -6.02], [-12.04, 4.257, -4.013], [-8.027, 4.257, -4.013], [-4.013, 4.257, -4.013], [0.0, 4.257, -4.013], [-16.053, 4.257, -4.013], [-10.033, 2.838, -4.013], [-6.02, 2.838, -4.013], [-2.007, 2.838, -4.013], [-18.06, 2.838, -4.013], [-14.047, 2.838, -4.013], [-10.033, 1.419, -2.007], [-6.02, 1.419, -2.007], [-2.007, 1.419, -2.007], [-18.06, 1.419, -2.007], [-14.047, 1.419, -2.007], [-8.027, 0.0, -2.007], [-4.013, 0.0, -2.007], [0.0, 0.0, -2.007], [-16.053, 0.0, -2.007], [-12.04, 0.0, -2.007], [-8.027, 4.257, 0.0], [-4.013, 4.257, 0.0], [0.0, 4.257, 0.0], [-16.053, 4.257, 0.0], [-12.04, 4.257, 0.0], [-6.02, 2.838, 0.0], [-2.007, 2.838, 0.0], [-18.06, 2.838, 0.0], [-14.047, 2.838, 0.0], [-10.033, 2.838, 0.0], [-6.02, 1.419, 2.007], [-2.007, 1.419, 2.007], [-18.06, 1.419, 2.007], [-14.047, 1.419, 2.007], [-10.033, 1.419, 2.007], [-4.013, 0.0, 2.007], [0.0, 0.0, 2.007], [-16.053, 0.0, 2.007], [-12.04, 0.0, 2.007], [-8.027, 0.0, 2.007], [-4.013, 4.257, 4.013], [0.0, 4.257, 4.013], [-16.053, 4.257, 4.013], [-12.04, 4.257, 4.013], [-8.027, 4.257, 4.013], [-2.007, 2.838, 4.013], [-18.06, 2.838, 4.013], [-14.047, 2.838, 4.013], [-10.033, 2.838, 4.013], [-6.02, 2.838, 4.013], [-2.007, 1.419, 6.02], [-18.06, 1.419, 6.02], [-14.047, 1.419, 6.02], [-10.033, 1.419, 6.02], [-6.02, 1.419, 6.02], [0.0, 0.0, 6.02], [-16.053, 0.0, 6.02], [-12.04, 0.0, 6.02], [-8.027, 0.0, 6.02], [-4.013, 0.0, 6.02], [-4.016, 4.248, 8.02], [-8.029, 4.249, 8.022], [0.001, 4.249, 8.02], [-18.044, 2.843, 8.024], [-10.049, 2.842, 8.026], [-6.021, 2.824, 8.043], [-2.011, 2.826, 8.04], [-14.046, 2.833, 8.044], [-12.054, 4.276, 8.057], [-16.038, 4.276, 8.057], [-20.064, 5.677, 10.012], [-8.034, 5.674, 10.019], [-4.018, 5.628, 10.046], [-18.04, 1.414, 10.019], [-10.054, 1.416, 10.025], [-6.018, 1.398, 10.059], [-2.017, 1.397, 10.051], [-16.032, 0.008, 10.097], [-12.062, 0.008, 10.096], [-14.047, 1.484, 10.11], [-0.003, 4.218, 11.979], [-8.031, 4.221, 11.991], [-4.021, 4.166, 12.04], [-18.067, 2.828, 12.017], [-10.032, 2.828, 12.025], [-6.046, 2.768, 12.106], [-1.992, 2.773, 12.092], [-14.052, 2.932, 12.143], [-12.001, 4.336, 12.178], [-16.102, 4.338, 12.179], [-4.018, 5.546, 14.052], [-6.068, 1.276, 14.127], [-1.966, 1.27, 14.095], [-19.951, 5.482, 14.071], [-8.143, 5.478, 14.092], [-14.05, 1.527, 14.172], [-9.891, 1.589, 14.15], [-18.204, 1.592, 14.143], [-16.136, 0.187, 14.191], [-11.963, 0.187, 14.188], [-19.025, 3.438, 15.651], [-9.065, 3.43, 15.667], [-4.024, 3.926, 15.942], [-14.05, 3.143, 16.009], [-1.772, 2.094, 16.442], [-6.269, 2.1, 16.485], [-1.373, 4.892, 16.47], [-6.663, 4.903, 16.523], [-16.499, 4.567, 16.503], [-11.592, 4.557, 16.489], [-18.918, 1.951, 18.003], [-9.158, 1.942, 18.019], [-14.06, 4.819, 18.195], [-9.139, 4.845, 18.144], [-18.941, 4.857, 18.126], [-4.014, 2.018, 18.297], [-14.05, 1.89, 18.441], [-4.021, 4.912, 18.576], [-16.533, 0.557, 18.932], [-11.568, 0.545, 18.895], [-1.399, 0.533, 18.977], [-6.634, 0.537, 19.06], [-1.369, 3.341, 19.001], [-6.656, 3.344, 19.083], [-16.518, 3.354, 19.069], [-11.595, 3.338, 19.037], [-19.018, 3.311, 20.796], [-4.082, 3.336, 20.965], [-9.136, 3.311, 20.802], [-14.108, 3.296, 20.99], [-19.016, 0.459, 20.776], [-4.089, 0.528, 21.027], [-9.13, 0.459, 20.78], [-14.117, 0.415, 20.961], [-16.596, 1.884, 21.653], [-1.48, 1.892, 21.538], [-6.656, 1.904, 21.669], [-11.603, 1.876, 21.594], [-16.593, 4.737, 21.774], [-1.506, 4.725, 21.544], [-6.639, 4.745, 21.684], [-11.618, 4.739, 21.67], [-19.045, 1.836, 23.437], [-4.088, 1.888, 23.522], [-9.129, 1.851, 23.42], [-14.14, 1.858, 23.556], [-19.04, 4.682, 23.502], [-4.099, 4.723, 23.536], [-9.128, 4.711, 23.48], [-14.133, 4.714, 23.658], [-16.586, 0.454, 24.43], [-1.502, 0.4, 24.066], [-6.643, 0.431, 24.306], [-11.631, 0.51, 24.272], [-16.6, 3.277, 24.41], [-1.498, 3.265, 24.136], [-6.639, 3.27, 24.308], [-11.631, 3.31, 24.242], [-19.02, 3.212, 26.112], [-4.051, 3.24, 26.051], [-9.172, 3.195, 26.017], [-14.162, 3.282, 26.203], [-19.01, 0.326, 26.131], [-4.066, 0.406, 26.093], [-9.16, 0.329, 26.126], [-14.15, 0.403, 26.371]]}, "structure_relaxed_in_r2scan": {"lattice_angstrom": [[0.0, 5.676, 0.0], [-20.067, 0.0, 0.0], [4.182, -0.42, 45.207]], "species": ["Au", "In", "Au", "In", "In", "Au", "Au", "In", "In", "In", "In", "Au", "In", "Au", "Au", "Au", "Au", "Au", "Au", "Ge", "Ge", "Ge", "Ge", "Ge", "Ge", "Ge", "Ge", "Ge", "Ge", "Ge", "Ge", "Ge", "Ge", "Ge", "Ge", "Ge", "Ge", "Ge", "Ge", "Ge", "Ge", "Ge", "Ge", "Ge", "Ge", "Ge", "Ge", "Ge", "Ge", "Ge", "Ge", "Ge", "Ge", "Ge", "Ge", "Ge", "Ge", "Ge", "Ge", "Ge", "Ge", "Ge", "Ge", "Ge", "Ge", "Ge", "Ge", "Ge", "Ge", "Ge", "Ge", "Ge", "Ge", "Ge", "Ge", "Ge", "Ge", "Ge", "Ge", "Ge", "Ge", "Ge", "Ge", "Ge", "Ge", "Ge", "Ge", "Ge", "Ge", "Ge", "Ge", "Ge", "Ge", "Ge", "Ge", "Ge", "Ge", "Ge", "Ge", "Ge", "Ge", "Ge", "Ge", "Ge", "Ge", "Ge", "Ge", "Ge", "Ge", "Ge", "Ge", "Ge", "Ge", "Ge", "Ge", "Ge", "Ge", "Ge", "Ge", "Ge", "Ge", "Ge", "Ge", "Ge", "Ge", "Ge", "Ge", "Ge", "Ge", "Ge", "Ge", "Ge", "Ge", "Ge", "Ge", "Ge", "Ge", "Ge", "Ge", "Ge", "Ge", "Ge", "Ge", "Ge", "Ge", "Ge", "Ge", "Ge", "Ge", "Ge", "Ge", "Ge", "Ge", "Ge", "Ge", "Ge", "Ge", "Ge", "Ge", "Ge", "Ge", "Ge", "Ge", "Ge", "Ge", "Ge", "Ge", "Ge", "Ge", "Au", "Au", "Au", "Au", "Au", "Au", "In", "In", "In", "In", "In", "In", "Au", "Au", "Au", "In", "In", "Au", "Au", "Au", "Au", "Au", "Au", "Au", "Au", "Au", "Au", "Au", "Au", "Au", "Au", "Au", "Au", "Au", "Au", "Au", "Au", "Au", "In", "In", "In", "In", "In", "In", "In", "In", "Au", "Au", "Au", "Au", "Au", "Au", "Au", "Au", "Au", "Au", "Au", "Au", "Au", "Au", "Au", "Au", "Au", "Au", "Au", "Au"], "cartesian_positions_angstrom": [[-5.589, 2.218, -18.654], [-15.925, 5.239, -18.38], [-10.902, 2.201, -18.348], [-0.685, 5.151, -17.858], [-5.726, 5.077, -18.451], [-0.68, 2.258, -18.054], [-15.966, 2.369, -18.213], [-10.614, 5.06, -18.331], [-3.282, 2.138, -16.464], [-13.537, 2.262, -16.478], [-8.387, 2.123, -16.531], [-12.753, 5.014, -16.521], [-18.311, 2.542, -16.401], [-3.716, 4.974, -16.433], [-8.063, 4.96, -16.497], [-15.85, 3.977, -15.934], [-5.859, 3.142, -15.905], [-0.943, 3.621, -15.55], [-10.758, 3.314, -15.653], [-18.122, 1.237, -14.09], [-0.119, 5.511, -14.112], [-11.985, 5.533, -14.132], [-16.039, 5.587, -14.104], [-3.945, 0.097, -14.071], [-8.027, 0.082, -14.124], [-1.889, 1.567, -14.014], [-14.013, 1.315, -14.018], [-10.109, 1.482, -14.02], [-5.989, 1.494, -14.03], [-18.099, 2.777, -12.109], [-14.05, 2.825, -12.063], [-8.046, 4.286, -12.1], [-16.082, 4.214, -12.067], [-3.992, 4.296, -12.068], [0.004, 4.276, -11.99], [-12.04, 4.233, -12.035], [-1.996, 2.878, -11.958], [-6.015, 2.901, -12.039], [-10.036, 2.839, -11.989], [-18.053, 1.416, -10.052], [-16.067, 5.644, -10.053], [-14.062, 1.399, -10.054], [-4.02, 0.026, -10.05], [-8.024, 0.016, -10.069], [-12.046, 5.681, -10.048], [-2.003, 1.41, -10.003], [-20.05, 5.685, -9.999], [-6.024, 1.449, -10.042], [-10.032, 1.413, -10.005], [-18.051, 2.834, -8.036], [-14.054, 2.828, -8.041], [-4.021, 4.266, -8.041], [-8.023, 4.267, -8.045], [-2.01, 2.847, -8.017], [-12.047, 4.254, -8.036], [-16.052, 4.257, -8.026], [-20.06, 4.25, -8.013], [-6.024, 2.843, -8.024], [-10.033, 2.847, -8.018], [-14.047, 1.419, -6.02], [-10.033, 1.419, -6.02], [-6.02, 1.419, -6.02], [-2.007, 1.419, -6.02], [-18.06, 1.419, -6.02], [-12.04, 0.0, -6.02], [-8.027, 0.0, -6.02], [-4.013, 0.0, -6.02], [0.0, 0.0, -6.02], [-16.053, 0.0, -6.02], [-12.04, 4.257, -4.013], [-8.027, 4.257, -4.013], [-4.013, 4.257, -4.013], [0.0, 4.257, -4.013], [-16.053, 4.257, -4.013], [-10.033, 2.838, -4.013], [-6.02, 2.838, -4.013], [-2.007, 2.838, -4.013], [-18.06, 2.838, -4.013], [-14.047, 2.838, -4.013], [-10.033, 1.419, -2.007], [-6.02, 1.419, -2.007], [-2.007, 1.419, -2.007], [-18.06, 1.419, -2.007], [-14.047, 1.419, -2.007], [-8.027, 0.0, -2.007], [-4.013, 0.0, -2.007], [0.0, 0.0, -2.007], [-16.053, 0.0, -2.007], [-12.04, 0.0, -2.007], [-8.027, 4.257, 0.0], [-4.013, 4.257, 0.0], [0.0, 4.257, 0.0], [-16.053, 4.257, 0.0], [-12.04, 4.257, 0.0], [-6.02, 2.838, 0.0], [-2.007, 2.838, 0.0], [-18.06, 2.838, 0.0], [-14.047, 2.838, 0.0], [-10.033, 2.838, 0.0], [-6.02, 1.419, 2.007], [-2.007, 1.419, 2.007], [-18.06, 1.419, 2.007], [-14.047, 1.419, 2.007], [-10.033, 1.419, 2.007], [-4.013, 0.0, 2.007], [0.0, 0.0, 2.007], [-16.053, 0.0, 2.007], [-12.04, 0.0, 2.007], [-8.027, 0.0, 2.007], [-4.013, 4.257, 4.013], [0.0, 4.257, 4.013], [-16.053, 4.257, 4.013], [-12.04, 4.257, 4.013], [-8.027, 4.257, 4.013], [-2.007, 2.838, 4.013], [-18.06, 2.838, 4.013], [-14.047, 2.838, 4.013], [-10.033, 2.838, 4.013], [-6.02, 2.838, 4.013], [-2.007, 1.419, 6.02], [-18.06, 1.419, 6.02], [-14.047, 1.419, 6.02], [-10.033, 1.419, 6.02], [-6.02, 1.419, 6.02], [0.0, 0.0, 6.02], [-16.053, 0.0, 6.02], [-12.04, 0.0, 6.02], [-8.027, 0.0, 6.02], [-4.013, 0.0, 6.02], [-4.016, 4.241, 8.013], [-8.03, 4.246, 8.018], [-0.001, 4.245, 8.017], [-18.049, 2.844, 8.02], [-10.047, 2.844, 8.021], [-6.02, 2.825, 8.04], [-2.012, 2.825, 8.038], [-14.048, 2.832, 8.035], [-12.057, 4.267, 8.047], [-16.039, 4.266, 8.047], [-20.064, 5.677, 10.006], [-8.036, 5.678, 10.007], [-4.019, 5.634, 10.026], [-18.044, 1.406, 10.008], [-10.055, 1.41, 10.012], [-6.019, 1.385, 10.046], [-2.017, 1.382, 10.041], [-16.039, 0.009, 10.074], [-12.059, 0.012, 10.073], [-14.049, 1.466, 10.083], [-0.0, 4.206, 11.96], [-8.035, 4.216, 11.966], [-4.024, 4.176, 12.015], [-18.066, 2.809, 12.005], [-10.034, 2.816, 12.008], [-6.046, 2.785, 12.067], [-1.998, 2.79, 12.054], [-14.048, 2.909, 12.11], [-12.002, 4.315, 12.128], [-16.097, 4.309, 12.127], [-4.025, 5.593, 13.992], [-6.068, 1.31, 14.076], [-1.982, 1.307, 14.048], [-19.988, 5.512, 14.02], [-8.124, 5.514, 14.033], [-14.051, 1.506, 14.138], [-9.88, 1.59, 14.137], [-18.219, 1.576, 14.131], [-16.145, 0.174, 14.111], [-11.954, 0.181, 14.112], [-19.096, 3.441, 15.574], [-8.986, 3.461, 15.577], [-4.024, 3.948, 15.869], [-14.04, 3.138, 15.956], [-1.885, 2.086, 16.418], [-6.173, 2.096, 16.452], [-1.416, 4.899, 16.398], [-6.611, 4.92, 16.446], [-16.501, 4.575, 16.429], [-11.575, 4.586, 16.426], [-18.903, 1.935, 17.944], [-9.162, 1.921, 17.915], [-14.038, 4.708, 18.255], [-9.155, 4.809, 18.122], [-18.915, 4.82, 18.086], [-4.024, 1.995, 18.423], [-14.037, 1.826, 18.381], [-4.014, 4.851, 18.578], [-16.51, 0.516, 18.825], [-11.561, 0.507, 18.825], [-1.329, 0.548, 18.883], [-6.712, 0.554, 18.967], [-1.299, 3.355, 18.924], [-6.722, 3.361, 18.989], [-16.52, 3.307, 18.915], [-11.554, 3.29, 18.897], [-19.032, 3.337, 20.834], [-4.078, 3.358, 21.033], [-9.146, 3.324, 20.849], [-14.114, 3.271, 21.021], [-19.036, 0.487, 20.786], [-4.096, 0.54, 21.02], [-9.132, 0.478, 20.831], [-14.111, 0.41, 21.002], [-16.621, 1.893, 21.494], [-1.461, 1.905, 21.46], [-6.685, 1.929, 21.58], [-11.591, 1.892, 21.475], [-16.608, 4.742, 21.658], [-1.486, 4.758, 21.503], [-6.658, 4.77, 21.604], [-11.602, 4.737, 21.589], [-19.052, 1.838, 23.521], [-4.123, 1.884, 23.553], [-9.132, 1.879, 23.539], [-14.132, 1.872, 23.625], [-19.029, 4.674, 23.621], [-4.134, 4.744, 23.584], [-9.133, 4.732, 23.661], [-14.148, 4.716, 23.73], [-16.589, 0.46, 24.38], [-1.507, 0.417, 24.074], [-6.656, 0.447, 24.282], [-11.629, 0.527, 24.232], [-16.593, 3.286, 24.346], [-1.537, 3.274, 24.056], [-6.647, 3.281, 24.247], [-11.627, 3.339, 24.223], [-18.931, 3.261, 26.217], [-4.025, 3.275, 26.108], [-9.204, 3.231, 26.195], [-14.251, 3.353, 26.296], [-18.924, 0.383, 26.221], [-4.044, 0.454, 26.153], [-9.235, 0.374, 26.308], [-14.212, 0.462, 26.37]]}}, {"contact_face": "(100)", "contact_strains_percent": [3.8, -5.9], "area_angstrom2": 91.1, "formula": "Au55Ge104In22", "electron_barrier_eV": 0.66, "hole_barrier_eV": -0.01, "interface_energy_J_per_m2": 0.4, "k_mesh": [6, 2, 1], "largest_force_eV_per_angstrom": 0.071, "relaxation_settled": true, "thickest_mixed_layer_angstrom": 0.0, "contact_atoms": 77, "contact_atoms_over_3.6_angstrom_from_the_semiconductors": 60, "structure_from_the_learned_potential": {"lattice_angstrom": [[0.0, 5.676, 0.0], [-16.053, 0.0, 0.0], [-0.133, 2.12, 43.278]], "species": ["Au", "Au", "Au", "In", "Au", "Au", "In", "In", "Au", "Au", "Au", "Au", "In", "Au", "Au", "In", "Au", "In", "Au", "In", "Au", "Ge", "Ge", "Ge", "Ge", "Ge", "Ge", "Ge", "Ge", "Ge", "Ge", "Ge", "Ge", "Ge", "Ge", "Ge", "Ge", "Ge", "Ge", "Ge", "Ge", "Ge", "Ge", "Ge", "Ge", "Ge", "Ge", "Ge", "Ge", "Ge", "Ge", "Ge", "Ge", "Ge", "Ge", "Ge", "Ge", "Ge", "Ge", "Ge", "Ge", "Ge", "Ge", "Ge", "Ge", "Ge", "Ge", "Ge", "Ge", "Ge", "Ge", "Ge", "Ge", "Ge", "Ge", "Ge", "Ge", "Ge", "Ge", "Ge", "Ge", "Ge", "Ge", "Ge", "Ge", "Ge", "Ge", "Ge", "Ge", "Ge", "Ge", "Ge", "Ge", "Ge", "Ge", "Ge", "Ge", "Ge", "Ge", "Ge", "Ge", "Ge", "Ge", "Ge", "Ge", "Ge", "Ge", "Ge", "Ge", "Ge", "Ge", "Ge", "Ge", "Ge", "Ge", "Ge", "Ge", "Ge", "Ge", "Ge", "Ge", "Ge", "Ge", "Ge", "Ge", "In", "Au", "Au", "In", "Au", "Au", "Au", "In", "Au", "Au", "Au", "In", "In", "Au", "Au", "Au", "In", "Au", "Au", "Au", "In", "In", "In", "Au", "Au", "Au", "Au", "Au", "Au", "Au", "Au", "Au", "In", "In", "In", "Au", "Au", "Au", "Au", "Au", "Au", "Au", "Au", "Au", "In", "In", "In", "Au", "Au", "Au", "Au", "Au", "Au", "Au", "Au", "Au"], "cartesian_positions_angstrom": [[-12.412, 0.974, -16.948], [-1.793, 0.717, -16.964], [-7.164, 0.984, -16.839], [-9.688, 2.519, -16.799], [-1.852, 3.529, -16.94], [-12.424, 3.785, -16.843], [-4.472, 2.394, -16.77], [-15.212, 2.338, -16.691], [-4.586, 5.186, -16.753], [-15.004, 5.192, -16.534], [-7.142, 3.837, -16.422], [-9.923, 5.263, -16.333], [-1.066, 4.818, -14.658], [-13.268, 2.366, -14.562], [-6.123, 1.976, -14.429], [-12.43, 5.24, -14.437], [-1.901, 1.972, -14.434], [-8.007, 5.578, -14.311], [-10.32, 1.492, -14.256], [-4.037, 0.202, -14.148], [-15.075, 0.591, -13.567], [-10.04, 2.77, -12.156], [-6.002, 2.83, -12.113], [-1.972, 2.918, -12.136], [-14.111, 2.711, -12.114], [-8.032, 4.215, -12.051], [-12.066, 4.158, -12.032], [-4.022, 4.291, -12.016], [-15.949, 4.366, -12.032], [-10.041, 1.412, -10.089], [-6.026, 1.414, -10.082], [-8.038, 5.66, -10.062], [-1.985, 1.453, -10.1], [-12.048, 5.659, -10.07], [-4.0, 5.704, -10.027], [-14.046, 1.407, -10.017], [0.003, 5.688, -9.975], [-10.031, 2.82, -8.053], [-6.024, 2.83, -8.053], [-2.015, 2.823, -8.046], [-8.028, 4.26, -8.036], [-12.025, 4.27, -8.037], [-4.013, 4.265, -8.03], [-14.031, 2.847, -8.026], [-0.008, 4.241, -8.006], [-14.047, 1.419, -6.02], [-10.033, 1.419, -6.02], [-6.02, 1.419, -6.02], [-2.007, 1.419, -6.02], [-12.04, 0.0, -6.02], [-8.027, 0.0, -6.02], [-4.013, 0.0, -6.02], [0.0, 0.0, -6.02], [-12.04, 4.257, -4.013], [-8.027, 4.257, -4.013], [-4.013, 4.257, -4.013], [0.0, 4.257, -4.013], [-10.033, 2.838, -4.013], [-6.02, 2.838, -4.013], [-2.007, 2.838, -4.013], [-14.047, 2.838, -4.013], [-10.033, 1.419, -2.007], [-6.02, 1.419, -2.007], [-2.007, 1.419, -2.007], [-14.047, 1.419, -2.007], [-8.027, 0.0, -2.007], [-4.013, 0.0, -2.007], [0.0, 0.0, -2.007], [-12.04, 0.0, -2.007], [-8.027, 4.257, 0.0], [-4.013, 4.257, 0.0], [0.0, 4.257, 0.0], [-12.04, 4.257, 0.0], [-6.02, 2.838, 0.0], [-2.007, 2.838, 0.0], [-14.047, 2.838, 0.0], [-10.033, 2.838, 0.0], [-6.02, 1.419, 2.007], [-2.007, 1.419, 2.007], [-14.047, 1.419, 2.007], [-10.033, 1.419, 2.007], [-4.013, 0.0, 2.007], [0.0, 0.0, 2.007], [-12.04, 0.0, 2.007], [-8.027, 0.0, 2.007], [-4.013, 4.257, 4.013], [0.0, 4.257, 4.013], [-12.04, 4.257, 4.013], [-8.027, 4.257, 4.013], [-2.007, 2.838, 4.013], [-14.047, 2.838, 4.013], [-10.033, 2.838, 4.013], [-6.02, 2.838, 4.013], [-2.007, 1.419, 6.02], [-14.047, 1.419, 6.02], [-10.033, 1.419, 6.02], [-6.02, 1.419, 6.02], [0.0, 0.0, 6.02], [-12.04, 0.0, 6.02], [-8.027, 0.0, 6.02], [-4.013, 0.0, 6.02], [-10.052, 2.858, 7.996], [-8.023, 4.252, 8.018], [-6.006, 2.836, 8.031], [-3.992, 4.258, 8.03], [-12.072, 4.265, 8.039], [-14.07, 2.822, 8.053], [-1.995, 2.82, 8.053], [-0.008, 4.281, 8.069], [-10.046, 1.413, 9.962], [-8.031, 0.026, 9.993], [-6.012, 1.393, 10.02], [-4.016, 5.653, 10.054], [-12.047, 5.679, 10.058], [-14.061, 1.426, 10.095], [-2.022, 1.435, 10.105], [-0.016, 5.665, 10.133], [-8.02, 4.233, 11.943], [-10.012, 2.827, 11.93], [-6.051, 2.77, 12.045], [-11.987, 4.271, 12.085], [-4.092, 4.269, 12.092], [-14.017, 2.877, 12.089], [-2.038, 2.894, 12.11], [0.005, 4.299, 12.219], [-9.533, 1.261, 14.002], [-4.716, 5.686, 14.005], [-7.716, 4.899, 14.314], [-2.35, 1.42, 14.294], [0.03, 5.566, 14.331], [-6.582, 2.055, 14.36], [-11.803, 5.202, 14.353], [-13.708, 1.57, 14.374], [-12.496, 3.224, 16.397], [-4.551, 1.565, 16.405], [-15.472, 1.55, 16.547], [-9.881, 4.6, 16.513], [-4.529, 4.363, 16.516], [-9.986, 1.786, 16.643], [-1.951, 2.907, 16.64], [-1.86, -0.008, 16.652], [-15.142, 4.306, 16.702], [-7.285, 3.317, 16.731], [-7.227, 0.492, 16.755], [-12.634, 0.418, 16.832], [-8.153, 1.782, 19.174], [-13.544, 1.746, 19.129], [-2.844, 1.51, 19.078], [-5.42, 0.188, 19.064], [-10.734, 0.337, 19.129], [-0.103, 0.074, 19.14], [-5.425, 3.029, 19.037], [-10.791, 3.187, 19.107], [-0.135, 2.909, 19.1], [-8.09, 4.619, 19.159], [-13.4, 4.543, 19.122], [-2.754, 4.358, 19.112], [-4.56, 4.462, 21.523], [-9.876, 4.609, 21.594], [-15.226, 4.39, 21.555], [-7.238, 0.286, 21.61], [-12.537, 0.304, 21.563], [-1.86, 0.121, 21.561], [-7.22, 3.105, 21.602], [-12.553, 3.126, 21.562], [-1.868, 2.933, 21.541], [-4.606, 1.619, 21.543], [-9.906, 1.779, 21.63], [-15.277, 1.552, 21.596], [-8.193, 1.668, 24.167], [-13.512, 1.677, 24.007], [-2.848, 1.495, 23.969], [-5.513, 0.243, 24.03], [-10.806, 0.376, 24.082], [-0.069, 0.152, 24.07], [-5.455, 3.084, 24.016], [-10.761, 3.207, 24.042], [-0.053, 2.989, 24.051], [-8.095, 4.544, 24.061], [-13.467, 4.53, 23.994], [-2.769, 4.337, 23.914]]}, "structure_relaxed_in_r2scan": {"lattice_angstrom": [[0.0, 5.676, 0.0], [-16.053, 0.0, 0.0], [-0.129, 2.13, 43.256]], "species": ["Au", "Au", "Au", "In", "Au", "Au", "In", "In", "Au", "Au", "Au", "Au", "In", "Au", "Au", "In", "Au", "In", "Au", "In", "Au", "Ge", "Ge", "Ge", "Ge", "Ge", "Ge", "Ge", "Ge", "Ge", "Ge", "Ge", "Ge", "Ge", "Ge", "Ge", "Ge", "Ge", "Ge", "Ge", "Ge", "Ge", "Ge", "Ge", "Ge", "Ge", "Ge", "Ge", "Ge", "Ge", "Ge", "Ge", "Ge", "Ge", "Ge", "Ge", "Ge", "Ge", "Ge", "Ge", "Ge", "Ge", "Ge", "Ge", "Ge", "Ge", "Ge", "Ge", "Ge", "Ge", "Ge", "Ge", "Ge", "Ge", "Ge", "Ge", "Ge", "Ge", "Ge", "Ge", "Ge", "Ge", "Ge", "Ge", "Ge", "Ge", "Ge", "Ge", "Ge", "Ge", "Ge", "Ge", "Ge", "Ge", "Ge", "Ge", "Ge", "Ge", "Ge", "Ge", "Ge", "Ge", "Ge", "Ge", "Ge", "Ge", "Ge", "Ge", "Ge", "Ge", "Ge", "Ge", "Ge", "Ge", "Ge", "Ge", "Ge", "Ge", "Ge", "Ge", "Ge", "Ge", "Ge", "Ge", "Ge", "In", "Au", "Au", "In", "Au", "Au", "Au", "In", "Au", "Au", "Au", "In", "In", "Au", "Au", "Au", "In", "Au", "Au", "Au", "In", "In", "In", "Au", "Au", "Au", "Au", "Au", "Au", "Au", "Au", "Au", "In", "In", "In", "Au", "Au", "Au", "Au", "Au", "Au", "Au", "Au", "Au", "In", "In", "In", "Au", "Au", "Au", "Au", "Au", "Au", "Au", "Au", "Au"], "cartesian_positions_angstrom": [[-12.434, 0.944, -16.9], [-1.791, 0.704, -16.964], [-7.22, 0.963, -16.791], [-9.708, 2.528, -16.758], [-1.886, 3.524, -16.946], [-12.376, 3.762, -16.792], [-4.527, 2.392, -16.803], [-15.244, 2.351, -16.722], [-4.55, 5.206, -16.742], [-14.99, 5.199, -16.543], [-7.162, 3.839, -16.426], [-9.901, 5.301, -16.323], [-1.053, 4.805, -14.658], [-13.333, 2.322, -14.572], [-6.143, 2.017, -14.42], [-12.453, 5.211, -14.404], [-1.843, 1.975, -14.434], [-8.004, 5.592, -14.26], [-10.337, 1.48, -14.209], [-4.048, 0.271, -14.101], [-15.092, 0.562, -13.478], [-10.047, 2.765, -12.129], [-5.99, 2.819, -12.089], [-1.97, 2.908, -12.124], [-14.085, 2.72, -12.11], [-8.032, 4.189, -12.021], [-12.053, 4.172, -11.982], [-4.018, 4.282, -12.02], [-15.944, 4.323, -11.985], [-10.032, 1.415, -10.068], [-6.02, 1.408, -10.067], [-8.031, 5.659, -10.049], [-1.989, 1.452, -10.085], [-12.039, 5.667, -10.028], [-3.999, 5.693, -10.024], [-14.036, 1.405, -10.018], [0.001, 5.694, -9.964], [-10.027, 2.825, -8.044], [-6.02, 2.835, -8.05], [-2.01, 2.838, -8.041], [-8.025, 4.253, -8.03], [-12.027, 4.25, -8.021], [-4.01, 4.26, -8.025], [-14.036, 2.846, -8.029], [-0.004, 4.24, -8.0], [-14.047, 1.419, -6.02], [-10.033, 1.419, -6.02], [-6.02, 1.419, -6.02], [-2.007, 1.419, -6.02], [-12.04, 0.0, -6.02], [-8.027, 0.0, -6.02], [-4.013, 0.0, -6.02], [0.0, 0.0, -6.02], [-12.04, 4.257, -4.013], [-8.027, 4.257, -4.013], [-4.013, 4.257, -4.013], [0.0, 4.257, -4.013], [-10.033, 2.838, -4.013], [-6.02, 2.838, -4.013], [-2.007, 2.838, -4.013], [-14.047, 2.838, -4.013], [-10.033, 1.419, -2.007], [-6.02, 1.419, -2.007], [-2.007, 1.419, -2.007], [-14.047, 1.419, -2.007], [-8.027, 0.0, -2.007], [-4.013, 0.0, -2.007], [0.0, 0.0, -2.007], [-12.04, 0.0, -2.007], [-8.027, 4.257, 0.0], [-4.013, 4.257, 0.0], [0.0, 4.257, 0.0], [-12.04, 4.257, 0.0], [-6.02, 2.838, 0.0], [-2.007, 2.838, 0.0], [-14.047, 2.838, 0.0], [-10.033, 2.838, 0.0], [-6.02, 1.419, 2.007], [-2.007, 1.419, 2.007], [-14.047, 1.419, 2.007], [-10.033, 1.419, 2.007], [-4.013, 0.0, 2.007], [0.0, 0.0, 2.007], [-12.04, 0.0, 2.007], [-8.027, 0.0, 2.007], [-4.013, 4.257, 4.013], [0.0, 4.257, 4.013], [-12.04, 4.257, 4.013], [-8.027, 4.257, 4.013], [-2.007, 2.838, 4.013], [-14.047, 2.838, 4.013], [-10.033, 2.838, 4.013], [-6.02, 2.838, 4.013], [-2.007, 1.419, 6.02], [-14.047, 1.419, 6.02], [-10.033, 1.419, 6.02], [-6.02, 1.419, 6.02], [0.0, 0.0, 6.02], [-12.04, 0.0, 6.02], [-8.027, 0.0, 6.02], [-4.013, 0.0, 6.02], [-10.048, 2.866, 7.99], [-8.022, 4.248, 8.023], [-6.01, 2.842, 8.036], [-4.002, 4.255, 8.03], [-12.065, 4.26, 8.035], [-14.065, 2.833, 8.046], [-2.001, 2.832, 8.043], [-0.007, 4.273, 8.063], [-10.045, 1.423, 9.95], [-8.034, 0.034, 9.996], [-6.016, 1.399, 10.032], [-4.017, 5.661, 10.042], [-12.039, 5.684, 10.044], [-14.052, 1.43, 10.083], [-2.022, 1.438, 10.081], [-0.013, 5.678, 10.105], [-8.022, 4.256, 11.961], [-10.006, 2.847, 11.917], [-6.049, 2.795, 12.056], [-11.982, 4.287, 12.073], [-4.087, 4.279, 12.072], [-14.022, 2.901, 12.067], [-2.036, 2.912, 12.068], [-0.001, 4.317, 12.178], [-9.528, 1.229, 13.95], [-4.717, 5.691, 13.973], [-7.677, 4.909, 14.331], [-2.34, 1.41, 14.237], [0.015, 5.532, 14.31], [-6.588, 2.052, 14.366], [-11.801, 5.202, 14.346], [-13.726, 1.577, 14.354], [-12.551, 3.268, 16.399], [-4.516, 1.496, 16.425], [-15.48, 1.472, 16.563], [-9.897, 4.576, 16.529], [-4.509, 4.307, 16.438], [-9.978, 1.767, 16.591], [-1.935, 2.886, 16.605], [-1.923, -0.008, 16.618], [-15.229, 4.252, 16.68], [-7.247, 3.369, 16.732], [-7.236, 0.543, 16.779], [-12.675, 0.468, 16.789], [-8.175, 1.811, 19.173], [-13.52, 1.696, 19.169], [-2.779, 1.545, 19.102], [-5.401, 0.216, 19.062], [-10.766, 0.325, 19.08], [-0.116, 0.049, 19.118], [-5.411, 3.062, 19.014], [-10.811, 3.163, 19.071], [-0.112, 2.9, 19.121], [-8.142, 4.652, 19.151], [-13.455, 4.516, 19.077], [-2.779, 4.395, 19.113], [-4.613, 4.462, 21.512], [-9.937, 4.587, 21.552], [-15.242, 4.403, 21.576], [-7.247, 0.288, 21.581], [-12.496, 0.313, 21.549], [-1.852, 0.138, 21.559], [-7.225, 3.105, 21.552], [-12.545, 3.134, 21.535], [-1.817, 2.945, 21.552], [-4.567, 1.631, 21.513], [-9.893, 1.761, 21.658], [-15.225, 1.552, 21.615], [-8.133, 1.688, 24.084], [-13.45, 1.664, 23.975], [-2.843, 1.51, 23.918], [-5.533, 0.253, 24.001], [-10.776, 0.365, 24.094], [-0.076, 0.134, 24.048], [-5.488, 3.101, 24.006], [-10.763, 3.212, 24.077], [-0.034, 2.969, 24.048], [-8.136, 4.537, 24.042], [-13.468, 4.515, 23.998], [-2.815, 4.342, 23.873]]}}, {"contact_face": "(100)", "contact_strains_percent": [-2.7, -5.9], "area_angstrom2": 113.9, "formula": "Au74Ge130In28", "electron_barrier_eV": 0.61, "hole_barrier_eV": 0.04, "interface_energy_J_per_m2": 0.34, "k_mesh": [6, 2, 1], "largest_force_eV_per_angstrom": 0.063, "relaxation_settled": true, "thickest_mixed_layer_angstrom": 0.0, "contact_atoms": 102, "contact_atoms_over_3.6_angstrom_from_the_semiconductors": 80, "structure_from_the_learned_potential": {"lattice_angstrom": [[0.0, 5.676, 0.0], [-20.067, 0.0, 0.0], [-5.337, 1.761, 44.134]], "species": ["In", "In", "Au", "In", "Au", "In", "Au", "Au", "Au", "Au", "Au", "Au", "Au", "Au", "Au", "Au", "Au", "Au", "Au", "In", "Au", "In", "Au", "Au", "In", "In", "Ge", "Ge", "Ge", "Ge", "Ge", "Ge", "Ge", "Ge", "Ge", "Ge", "Ge", "Ge", "Ge", "Ge", "Ge", "Ge", "Ge", "Ge", "Ge", "Ge", "Ge", "Ge", "Ge", "Ge", "Ge", "Ge", "Ge", "Ge", "Ge", "Ge", "Ge", "Ge", "Ge", "Ge", "Ge", "Ge", "Ge", "Ge", "Ge", "Ge", "Ge", "Ge", "Ge", "Ge", "Ge", "Ge", "Ge", "Ge", "Ge", "Ge", "Ge", "Ge", "Ge", "Ge", "Ge", "Ge", "Ge", "Ge", "Ge", "Ge", "Ge", "Ge", "Ge", "Ge", "Ge", "Ge", "Ge", "Ge", "Ge", "Ge", "Ge", "Ge", "Ge", "Ge", "Ge", "Ge", "Ge", "Ge", "Ge", "Ge", "Ge", "Ge", "Ge", "Ge", "Ge", "Ge", "Ge", "Ge", "Ge", "Ge", "Ge", "Ge", "Ge", "Ge", "Ge", "Ge", "Ge", "Ge", "Ge", "Ge", "Ge", "Ge", "Ge", "Ge", "Ge", "Ge", "Ge", "Ge", "Ge", "Ge", "Ge", "Ge", "Ge", "Ge", "Ge", "Ge", "Ge", "Ge", "Ge", "Ge", "Ge", "Ge", "Ge", "Ge", "Ge", "Ge", "Ge", "Ge", "Ge", "Ge", "Au", "Au", "Au", "Au", "In", "Au", "Au", "In", "In", "In", "Au", "Au", "Au", "Au", "Au", "In", "Au", "Au", "Au", "Au", "Au", "Au", "Au", "Au", "Au", "In", "In", "In", "In", "In", "In", "In", "Au", "Au", "Au", "Au", "Au", "Au", "Au", "Au", "Au", "Au", "Au", "Au", "In", "In", "In", "In", "Au", "Au", "Au", "Au", "Au", "Au", "Au", "Au", "Au", "Au", "Au", "Au", "In", "In", "In", "In", "Au", "Au", "Au", "Au", "Au", "Au", "Au", "Au", "Au", "Au", "Au", "Au"], "cartesian_positions_angstrom": [[-17.937, 2.871, -16.932], [-12.904, 2.936, -16.819], [-10.45, 1.432, -16.954], [-2.95, 3.026, -16.698], [-7.893, 0.161, -16.924], [-7.899, 2.997, -16.619], [-15.416, 4.269, -16.741], [-0.44, 4.306, -16.757], [-0.328, 1.516, -16.681], [-15.468, 1.457, -16.77], [-2.859, 0.17, -16.737], [-5.434, 4.369, -16.781], [-5.373, 1.545, -16.47], [-12.969, 5.722, -16.484], [-17.962, 5.568, -16.376], [-10.457, 4.298, -16.33], [-2.182, 1.595, -14.321], [-13.821, 1.737, -14.342], [-9.645, 2.148, -14.362], [-15.921, 5.607, -14.32], [-18.023, 1.774, -14.296], [-0.004, 5.572, -14.306], [-4.304, 5.309, -14.363], [-8.449, 4.952, -14.331], [-11.468, 0.141, -14.092], [-6.569, 1.183, -13.977], [-2.054, 2.797, -12.176], [-13.986, 2.837, -12.146], [-4.066, 4.25, -12.17], [-18.043, 2.863, -12.104], [-0.034, 4.214, -12.048], [-16.004, 4.247, -12.046], [-11.993, 4.268, -11.997], [-10.019, 2.815, -11.989], [-6.054, 2.83, -11.97], [-8.037, 4.259, -11.971], [-2.036, 1.428, -10.106], [-18.059, 1.424, -10.09], [-14.026, 1.447, -10.085], [-4.016, 5.64, -10.101], [-0.02, 5.686, -10.076], [-16.033, 5.696, -10.064], [-12.045, 5.666, -9.997], [-10.037, 1.389, -10.0], [-5.999, 1.414, -9.99], [-8.015, 0.024, -9.994], [-2.005, 2.819, -8.057], [-18.065, 2.831, -8.054], [-14.055, 2.83, -8.042], [-0.005, 4.268, -8.049], [-16.056, 4.27, -8.045], [-3.994, 4.27, -8.049], [-10.034, 2.838, -8.022], [-5.998, 2.845, -8.007], [-8.018, 4.25, -8.019], [-12.049, 4.248, -8.005], [-14.047, 1.419, -6.02], [-10.033, 1.419, -6.02], [-6.02, 1.419, -6.02], [-2.007, 1.419, -6.02], [-18.06, 1.419, -6.02], [-12.04, 0.0, -6.02], [-8.027, 0.0, -6.02], [-4.013, 0.0, -6.02], [0.0, 0.0, -6.02], [-16.053, 0.0, -6.02], [-12.04, 4.257, -4.013], [-8.027, 4.257, -4.013], [-4.013, 4.257, -4.013], [0.0, 4.257, -4.013], [-16.053, 4.257, -4.013], [-10.033, 2.838, -4.013], [-6.02, 2.838, -4.013], [-2.007, 2.838, -4.013], [-18.06, 2.838, -4.013], [-14.047, 2.838, -4.013], [-10.033, 1.419, -2.007], [-6.02, 1.419, -2.007], [-2.007, 1.419, -2.007], [-18.06, 1.419, -2.007], [-14.047, 1.419, -2.007], [-8.027, 0.0, -2.007], [-4.013, 0.0, -2.007], [0.0, 0.0, -2.007], [-16.053, 0.0, -2.007], [-12.04, 0.0, -2.007], [-8.027, 4.257, 0.0], [-4.013, 4.257, 0.0], [0.0, 4.257, 0.0], [-16.053, 4.257, 0.0], [-12.04, 4.257, 0.0], [-6.02, 2.838, 0.0], [-2.007, 2.838, 0.0], [-18.06, 2.838, 0.0], [-14.047, 2.838, 0.0], [-10.033, 2.838, 0.0], [-6.02, 1.419, 2.007], [-2.007, 1.419, 2.007], [-18.06, 1.419, 2.007], [-14.047, 1.419, 2.007], [-10.033, 1.419, 2.007], [-4.013, 0.0, 2.007], [0.0, 0.0, 2.007], [-16.053, 0.0, 2.007], [-12.04, 0.0, 2.007], [-8.027, 0.0, 2.007], [-4.013, 4.257, 4.013], [0.0, 4.257, 4.013], [-16.053, 4.257, 4.013], [-12.04, 4.257, 4.013], [-8.027, 4.257, 4.013], [-2.007, 2.838, 4.013], [-18.06, 2.838, 4.013], [-14.047, 2.838, 4.013], [-10.033, 2.838, 4.013], [-6.02, 2.838, 4.013], [-2.007, 1.419, 6.02], [-18.06, 1.419, 6.02], [-14.047, 1.419, 6.02], [-10.033, 1.419, 6.02], [-6.02, 1.419, 6.02], [0.0, 0.0, 6.02], [-16.053, 0.0, 6.02], [-12.04, 0.0, 6.02], [-8.027, 0.0, 6.02], [-4.013, 0.0, 6.02], [-14.049, 2.86, 7.993], [-6.022, 2.862, 7.992], [-12.031, 4.257, 8.041], [-8.041, 4.258, 8.04], [-16.078, 4.258, 8.04], [-3.992, 4.259, 8.039], [-10.036, 2.811, 8.044], [-1.99, 2.83, 8.048], [-18.078, 2.829, 8.049], [0.0, 4.292, 8.07], [-14.048, 1.403, 9.949], [-6.03, 1.407, 9.95], [-16.063, 0.02, 10.043], [-4.013, 0.026, 10.039], [-10.041, 1.374, 10.054], [-12.058, 5.642, 10.078], [-8.023, 5.646, 10.075], [-2.013, 1.465, 10.107], [-18.061, 1.463, 10.107], [-0.004, 0.028, 10.118], [-14.103, 2.742, 11.984], [-5.979, 2.76, 11.976], [-10.042, 2.756, 12.083], [-8.031, 4.206, 12.113], [-12.058, 4.2, 12.117], [-2.044, 2.956, 12.1], [-18.033, 2.949, 12.102], [-15.963, 4.357, 12.135], [-4.11, 4.365, 12.129], [-0.003, 4.345, 12.187], [-5.184, 0.864, 13.478], [-14.886, 0.835, 13.492], [-10.047, 1.36, 14.161], [-20.051, 0.075, 14.204], [-2.398, 1.711, 14.427], [-12.137, 5.074, 14.45], [-7.965, 5.064, 14.449], [-17.647, 1.706, 14.428], [-7.401, 2.24, 14.516], [-12.69, 2.249, 14.527], [-3.601, 4.679, 14.641], [-16.477, 4.656, 14.658], [-15.128, 2.165, 16.145], [-4.975, 2.121, 16.158], [-0.015, 1.965, 16.223], [-10.057, 4.936, 16.572], [-2.491, 3.381, 16.869], [-17.639, 3.381, 16.878], [-12.658, 0.714, 16.995], [-7.443, 0.708, 16.985], [-7.562, 3.539, 17.006], [-2.566, 0.563, 16.979], [-12.554, 3.537, 17.02], [-17.552, 0.564, 16.992], [-10.049, 2.067, 17.027], [-0.017, 4.756, 16.874], [-15.017, 4.914, 17.081], [-5.058, 4.878, 17.078], [-6.547, 2.014, 19.484], [-11.611, 2.029, 19.583], [-16.578, 2.019, 19.462], [-1.527, 2.007, 19.35], [-9.089, 3.446, 19.55], [-14.096, 3.447, 19.596], [-19.087, 3.412, 19.468], [-4.051, 3.427, 19.531], [-6.57, 4.839, 19.593], [-11.58, 4.865, 19.497], [-16.596, 4.853, 19.513], [-1.537, 4.83, 19.44], [-9.095, 0.588, 19.499], [-14.091, 0.61, 19.62], [-19.125, 0.582, 19.462], [-4.055, 0.598, 19.558], [-9.915, 4.867, 22.118], [-14.958, 4.848, 22.226], [0.111, 4.844, 22.068], [-4.894, 4.863, 22.156], [-7.415, 3.441, 22.188], [-12.438, 3.438, 22.208], [-17.467, 3.418, 22.131], [-2.386, 3.426, 22.096], [-7.422, 0.619, 22.131], [-12.431, 0.604, 22.19], [-17.47, 0.586, 22.119], [-2.39, 0.599, 22.088], [-9.926, 2.031, 22.171], [-14.966, 2.013, 22.19], [0.101, 2.003, 22.094], [-4.902, 2.02, 22.178], [-6.559, 2.001, 24.738], [-11.547, 2.011, 24.746], [-16.628, 1.934, 24.721], [-1.553, 1.961, 24.698], [-9.074, 3.45, 24.836], [-14.049, 3.396, 24.79], [-19.112, 3.378, 24.758], [-4.061, 3.397, 24.749], [-6.551, 4.839, 24.801], [-11.561, 4.855, 24.817], [-16.61, 4.802, 24.832], [-1.529, 4.798, 24.727], [-9.04, 0.598, 24.79], [-14.118, 0.52, 24.795], [-19.11, 0.547, 24.802], [-4.027, 0.574, 24.815]]}, "structure_relaxed_in_r2scan": {"lattice_angstrom": [[0.0, 5.676, 0.0], [-20.067, 0.0, 0.0], [-5.503, 1.83, 44.237]], "species": ["In", "In", "Au", "In", "Au", "In", "Au", "Au", "Au", "Au", "Au", "Au", "Au", "Au", "Au", "Au", "Au", "Au", "Au", "In", "Au", "In", "Au", "Au", "In", "In", "Ge", "Ge", "Ge", "Ge", "Ge", "Ge", "Ge", "Ge", "Ge", "Ge", "Ge", "Ge", "Ge", "Ge", "Ge", "Ge", "Ge", "Ge", "Ge", "Ge", "Ge", "Ge", "Ge", "Ge", "Ge", "Ge", "Ge", "Ge", "Ge", "Ge", "Ge", "Ge", "Ge", "Ge", "Ge", "Ge", "Ge", "Ge", "Ge", "Ge", "Ge", "Ge", "Ge", "Ge", "Ge", "Ge", "Ge", "Ge", "Ge", "Ge", "Ge", "Ge", "Ge", "Ge", "Ge", "Ge", "Ge", "Ge", "Ge", "Ge", "Ge", "Ge", "Ge", "Ge", "Ge", "Ge", "Ge", "Ge", "Ge", "Ge", "Ge", "Ge", "Ge", "Ge", "Ge", "Ge", "Ge", "Ge", "Ge", "Ge", "Ge", "Ge", "Ge", "Ge", "Ge", "Ge", "Ge", "Ge", "Ge", "Ge", "Ge", "Ge", "Ge", "Ge", "Ge", "Ge", "Ge", "Ge", "Ge", "Ge", "Ge", "Ge", "Ge", "Ge", "Ge", "Ge", "Ge", "Ge", "Ge", "Ge", "Ge", "Ge", "Ge", "Ge", "Ge", "Ge", "Ge", "Ge", "Ge", "Ge", "Ge", "Ge", "Ge", "Ge", "Ge", "Ge", "Ge", "Ge", "Ge", "Ge", "Au", "Au", "Au", "Au", "In", "Au", "Au", "In", "In", "In", "Au", "Au", "Au", "Au", "Au", "In", "Au", "Au", "Au", "Au", "Au", "Au", "Au", "Au", "Au", "In", "In", "In", "In", "In", "In", "In", "Au", "Au", "Au", "Au", "Au", "Au", "Au", "Au", "Au", "Au", "Au", "Au", "In", "In", "In", "In", "Au", "Au", "Au", "Au", "Au", "Au", "Au", "Au", "Au", "Au", "Au", "Au", "In", "In", "In", "In", "Au", "Au", "Au", "Au", "Au", "Au", "Au", "Au", "Au", "Au", "Au", "Au"], "cartesian_positions_angstrom": [[-17.924, 2.894, -16.876], [-12.884, 2.959, -16.792], [-10.433, 1.444, -16.922], [-2.97, 3.083, -16.646], [-7.894, 0.132, -16.888], [-7.91, 2.982, -16.67], [-15.398, 4.287, -16.68], [-0.447, 4.334, -16.739], [-0.326, 1.544, -16.602], [-15.448, 1.466, -16.712], [-2.865, 0.255, -16.696], [-5.44, 4.394, -16.652], [-5.417, 1.564, -16.467], [-12.944, 5.749, -16.462], [-17.962, 5.624, -16.431], [-10.452, 4.322, -16.29], [-2.173, 1.636, -14.275], [-13.841, 1.761, -14.322], [-9.614, 2.198, -14.358], [-15.958, 5.615, -14.299], [-18.092, 1.751, -14.267], [-0.062, 5.521, -14.286], [-4.201, 5.272, -14.305], [-8.472, 5.005, -14.299], [-11.465, 0.193, -14.052], [-6.464, 1.113, -13.936], [-2.056, 2.789, -12.123], [-13.993, 2.822, -12.118], [-4.053, 4.251, -12.102], [-18.054, 2.839, -12.082], [-0.038, 4.191, -12.003], [-16.02, 4.224, -12.037], [-11.994, 4.25, -11.994], [-10.013, 2.805, -11.985], [-6.048, 2.836, -11.956], [-8.039, 4.253, -11.982], [-2.037, 1.416, -10.075], [-18.058, 1.417, -10.068], [-14.024, 1.437, -10.065], [-4.028, 5.647, -10.06], [-0.016, 5.685, -10.054], [-16.033, 5.688, -10.058], [-12.045, 5.659, -9.995], [-10.037, 1.38, -9.997], [-6.016, 1.411, -9.98], [-8.02, 0.009, -9.99], [-2.007, 2.826, -8.048], [-18.059, 2.837, -8.048], [-14.054, 2.837, -8.038], [-0.003, 4.256, -8.043], [-16.053, 4.263, -8.042], [-4.002, 4.256, -8.035], [-10.036, 2.841, -8.023], [-6.006, 2.846, -8.003], [-8.023, 4.24, -8.015], [-12.05, 4.242, -8.006], [-14.047, 1.419, -6.02], [-10.033, 1.419, -6.02], [-6.02, 1.419, -6.02], [-2.007, 1.419, -6.02], [-18.06, 1.419, -6.02], [-12.04, 0.0, -6.02], [-8.027, 0.0, -6.02], [-4.013, 0.0, -6.02], [0.0, 0.0, -6.02], [-16.053, 0.0, -6.02], [-12.04, 4.257, -4.013], [-8.027, 4.257, -4.013], [-4.013, 4.257, -4.013], [0.0, 4.257, -4.013], [-16.053, 4.257, -4.013], [-10.033, 2.838, -4.013], [-6.02, 2.838, -4.013], [-2.007, 2.838, -4.013], [-18.06, 2.838, -4.013], [-14.047, 2.838, -4.013], [-10.033, 1.419, -2.007], [-6.02, 1.419, -2.007], [-2.007, 1.419, -2.007], [-18.06, 1.419, -2.007], [-14.047, 1.419, -2.007], [-8.027, 0.0, -2.007], [-4.013, 0.0, -2.007], [0.0, 0.0, -2.007], [-16.053, 0.0, -2.007], [-12.04, 0.0, -2.007], [-8.027, 4.257, 0.0], [-4.013, 4.257, 0.0], [0.0, 4.257, 0.0], [-16.053, 4.257, 0.0], [-12.04, 4.257, 0.0], [-6.02, 2.838, 0.0], [-2.007, 2.838, 0.0], [-18.06, 2.838, 0.0], [-14.047, 2.838, 0.0], [-10.033, 2.838, 0.0], [-6.02, 1.419, 2.007], [-2.007, 1.419, 2.007], [-18.06, 1.419, 2.007], [-14.047, 1.419, 2.007], [-10.033, 1.419, 2.007], [-4.013, 0.0, 2.007], [0.0, 0.0, 2.007], [-16.053, 0.0, 2.007], [-12.04, 0.0, 2.007], [-8.027, 0.0, 2.007], [-4.013, 4.257, 4.013], [0.0, 4.257, 4.013], [-16.053, 4.257, 4.013], [-12.04, 4.257, 4.013], [-8.027, 4.257, 4.013], [-2.007, 2.838, 4.013], [-18.06, 2.838, 4.013], [-14.047, 2.838, 4.013], [-10.033, 2.838, 4.013], [-6.02, 2.838, 4.013], [-2.007, 1.419, 6.02], [-18.06, 1.419, 6.02], [-14.047, 1.419, 6.02], [-10.033, 1.419, 6.02], [-6.02, 1.419, 6.02], [0.0, 0.0, 6.02], [-16.053, 0.0, 6.02], [-12.04, 0.0, 6.02], [-8.027, 0.0, 6.02], [-4.013, 0.0, 6.02], [-14.053, 2.864, 7.989], [-6.019, 2.862, 7.991], [-12.036, 4.247, 8.034], [-8.036, 4.248, 8.034], [-16.075, 4.258, 8.039], [-3.995, 4.257, 8.04], [-10.036, 2.82, 8.034], [-1.994, 2.843, 8.035], [-18.074, 2.843, 8.034], [-0.0, 4.284, 8.054], [-14.052, 1.405, 9.94], [-6.022, 1.4, 9.942], [-16.068, 0.023, 10.04], [-4.003, 0.023, 10.04], [-10.042, 1.373, 10.033], [-12.063, 5.653, 10.054], [-8.019, 5.654, 10.053], [-2.003, 1.45, 10.066], [-18.063, 1.457, 10.069], [0.002, 0.014, 10.091], [-14.103, 2.783, 11.943], [-5.98, 2.793, 11.933], [-10.049, 2.772, 12.029], [-8.039, 4.206, 12.072], [-12.052, 4.212, 12.081], [-2.034, 2.942, 12.04], [-18.03, 2.942, 12.054], [-15.975, 4.362, 12.13], [-4.093, 4.356, 12.122], [-0.002, 4.332, 12.152], [-5.182, 0.924, 13.437], [-14.866, 0.879, 13.432], [-10.053, 1.386, 14.099], [-20.081, 0.085, 14.137], [-2.403, 1.736, 14.382], [-12.142, 5.058, 14.422], [-7.95, 5.051, 14.405], [-17.695, 1.703, 14.384], [-7.452, 2.218, 14.455], [-12.638, 2.239, 14.48], [-3.618, 4.736, 14.609], [-16.451, 4.717, 14.635], [-15.116, 2.18, 16.092], [-5.017, 2.134, 16.137], [-0.037, 1.916, 16.206], [-10.053, 4.909, 16.587], [-2.516, 3.376, 16.795], [-17.638, 3.372, 16.786], [-12.66, 0.706, 16.942], [-7.439, 0.698, 16.925], [-7.53, 3.524, 16.929], [-2.599, 0.563, 16.915], [-12.592, 3.51, 16.968], [-17.516, 0.56, 16.923], [-10.046, 2.054, 16.971], [-0.022, 4.73, 16.789], [-14.996, 4.913, 17.058], [-5.075, 4.873, 17.074], [-6.558, 2.016, 19.473], [-11.597, 2.043, 19.643], [-16.618, 2.03, 19.525], [-1.535, 2.015, 19.416], [-9.073, 3.449, 19.494], [-14.101, 3.462, 19.563], [-19.108, 3.423, 19.379], [-4.051, 3.425, 19.492], [-6.555, 4.843, 19.602], [-11.562, 4.88, 19.401], [-16.614, 4.858, 19.416], [-1.543, 4.843, 19.366], [-9.08, 0.59, 19.437], [-14.107, 0.62, 19.57], [-19.142, 0.583, 19.348], [-4.056, 0.597, 19.5], [-9.889, 4.862, 22.119], [-14.944, 4.844, 22.256], [0.132, 4.84, 22.065], [-4.847, 4.862, 22.228], [-7.381, 3.444, 22.17], [-12.425, 3.435, 22.215], [-17.456, 3.418, 22.138], [-2.363, 3.43, 22.124], [-7.393, 0.62, 22.126], [-12.413, 0.592, 22.188], [-17.453, 0.585, 22.081], [-2.36, 0.598, 22.078], [-9.892, 2.026, 22.151], [-14.939, 2.01, 22.165], [0.135, 2.001, 22.111], [-4.855, 2.019, 22.175], [-6.582, 1.994, 24.727], [-11.545, 1.98, 24.749], [-16.626, 1.952, 24.702], [-1.546, 1.951, 24.668], [-9.06, 3.426, 24.902], [-14.058, 3.394, 24.872], [-19.114, 3.375, 24.912], [-4.068, 3.398, 24.885], [-6.561, 4.832, 24.926], [-11.551, 4.816, 24.981], [-16.617, 4.827, 24.964], [-1.554, 4.783, 24.924], [-9.059, 0.573, 24.906], [-14.094, 0.536, 24.848], [-19.122, 0.535, 24.866], [-4.041, 0.582, 24.924]]}}, {"contact_face": "(010)", "contact_strains_percent": [-0.5, -6.2], "area_angstrom2": 113.9, "formula": "Au79Ge140In32", "electron_barrier_eV": 0.69, "hole_barrier_eV": -0.03, "interface_energy_J_per_m2": 0.37, "k_mesh": [4, 2, 1], "largest_force_eV_per_angstrom": 0.057, "relaxation_settled": true, "thickest_mixed_layer_angstrom": 0.0, "contact_atoms": 111, "contact_atoms_over_3.6_angstrom_from_the_semiconductors": 88, "structure_from_the_learned_potential": {"lattice_angstrom": [[4.013, 5.676, 0.0], [-12.04, 11.351, 0.0], [-6.498, 2.027, 47.79]], "species": ["Au", "In", "Au", "Au", "In", "Au", "In", "In", "Au", "In", "Au", "Au", "Au", "Au", "Au", "Au", "Au", "Au", "Au", "In", "In", "In", "Au", "In", "Au", "Au", "Au", "In", "In", "Au", "Au", "Ge", "Ge", "Ge", "Ge", "Ge", "Ge", "Ge", "Ge", "Ge", "Ge", "Ge", "Ge", "Ge", "Ge", "Ge", "Ge", "Ge", "Ge", "Ge", "Ge", "Ge", "Ge", "Ge", "Ge", "Ge", "Ge", "Ge", "Ge", "Ge", "Ge", "Ge", "Ge", "Ge", "Ge", "Ge", "Ge", "Ge", "Ge", "Ge", "Ge", "Ge", "Ge", "Ge", "Ge", "Ge", "Ge", "Ge", "Ge", "Ge", "Ge", "Ge", "Ge", "Ge", "Ge", "Ge", "Ge", "Ge", "Ge", "Ge", "Ge", "Ge", "Ge", "Ge", "Ge", "Ge", "Ge", "Ge", "Ge", "Ge", "Ge", "Ge", "Ge", "Ge", "Ge", "Ge", "Ge", "Ge", "Ge", "Ge", "Ge", "Ge", "Ge", "Ge", "Ge", "Ge", "Ge", "Ge", "Ge", "Ge", "Ge", "Ge", "Ge", "Ge", "Ge", "Ge", "Ge", "Ge", "Ge", "Ge", "Ge", "Ge", "Ge", "Ge", "Ge", "Ge", "Ge", "Ge", "Ge", "Ge", "Ge", "Ge", "Ge", "Ge", "Ge", "Ge", "Ge", "Ge", "Ge", "Ge", "Ge", "Ge", "Ge", "Ge", "Ge", "Ge", "Ge", "Ge", "Ge", "Ge", "Ge", "Ge", "Ge", "Ge", "Ge", "Ge", "Ge", "Ge", "Ge", "Ge", "Ge", "Au", "In", "Au", "Au", "In", "In", "In", "Au", "Au", "In", "In", "Au", "Au", "Au", "Au", "Au", "Au", "Au", "Au", "Au", "In", "In", "In", "Au", "In", "Au", "Au", "Au", "Au", "In", "Au", "Au", "Au", "Au", "Au", "Au", "Au", "Au", "Au", "Au", "In", "In", "In", "In", "In", "Au", "Au", "Au", "Au", "Au", "Au", "Au", "Au", "Au", "Au", "Au", "Au", "Au", "Au", "Au", "In", "In", "In", "In", "In", "Au", "Au", "Au", "Au", "Au", "Au", "Au", "Au", "Au", "Au", "Au", "Au", "Au", "Au", "Au"], "cartesian_positions_angstrom": [[0.005, 4.818, -20.463], [-9.679, 14.458, -20.046], [-5.204, 8.501, -20.239], [-5.823, 12.686, -20.194], [-8.534, 9.885, -20.159], [-0.924, 9.477, -19.32], [-3.054, 6.399, -20.123], [-3.593, 10.945, -19.626], [-10.522, 11.662, -19.613], [1.643, 7.238, -19.62], [-2.159, 4.239, -18.644], [-3.393, 8.249, -18.133], [-7.245, 14.606, -18.572], [-7.367, 8.017, -18.524], [0.123, 2.354, -18.248], [-6.284, 10.682, -18.272], [-0.87, 6.794, -18.062], [-5.429, 6.135, -17.837], [1.328, 4.964, -17.952], [-8.641, 12.301, -17.609], [-8.174, 16.853, -17.171], [-5.436, 12.976, -16.943], [1.614, 7.678, -16.63], [-5.622, 8.549, -16.309], [-3.732, 10.572, -16.529], [-3.57, 4.718, -16.334], [-8.162, 9.848, -16.214], [-0.695, 4.193, -16.118], [-1.626, 8.635, -16.081], [-10.025, 14.287, -16.102], [-7.018, 14.88, -15.619], [2.006, 6.916, -14.267], [-4.005, 11.51, -14.21], [-8.071, 11.272, -14.152], [-5.98, 7.212, -14.044], [-7.918, 16.886, -14.173], [-3.99, 5.747, -14.115], [-10.023, 12.802, -14.124], [-6.154, 12.86, -14.114], [-0.052, 5.597, -13.963], [-1.958, 7.138, -13.93], [-2.017, 2.728, -12.199], [-4.002, 10.044, -12.146], [-3.966, 4.262, -12.123], [-5.99, 8.587, -12.039], [-8.042, 9.939, -12.073], [-10.016, 14.156, -12.061], [-6.031, 14.179, -12.029], [-2.005, 8.594, -11.998], [-8.026, 15.607, -12.052], [-0.02, 4.164, -12.008], [1.983, 7.08, -10.101], [-5.981, 7.124, -10.053], [-3.989, 11.384, -10.074], [-3.984, 5.671, -10.082], [-0.023, 5.648, -10.039], [-2.002, 7.125, -10.025], [-8.03, 11.34, -10.046], [4.006, 5.678, -10.048], [-10.03, 12.769, -10.038], [-6.019, 12.766, -10.027], [-2.016, 2.817, -8.06], [-4.0, 9.955, -8.053], [-6.002, 8.518, -8.028], [-4.005, 4.27, -8.047], [-6.021, 14.191, -8.025], [2.005, 2.836, -8.029], [-2.0, 8.525, -8.016], [-8.03, 15.615, -8.034], [-8.02, 9.93, -8.032], [-0.01, 4.249, -8.025], [-6.02, 12.77, -6.02], [-2.007, 7.095, -6.02], [-6.02, 7.095, -6.02], [-10.033, 12.77, -6.02], [2.007, 7.095, -6.02], [-8.027, 11.351, -6.02], [-4.013, 5.676, -6.02], [-4.013, 11.351, -6.02], [0.0, 0.0, -6.02], [0.0, 5.676, -6.02], [-8.027, 9.932, -4.013], [-4.013, 4.257, -4.013], [-4.013, 9.932, -4.013], [-8.027, 15.608, -4.013], [0.0, 4.257, -4.013], [-6.02, 14.189, -4.013], [-2.007, 8.514, -4.013], [-6.02, 8.514, -4.013], [-10.033, 14.189, -4.013], [-2.007, 2.838, -4.013], [-6.02, 12.77, -2.007], [-2.007, 7.095, -2.007], [-6.02, 7.095, -2.007], [-10.033, 12.77, -2.007], [2.007, 7.095, -2.007], [-8.027, 11.351, -2.007], [-4.013, 5.676, -2.007], [-4.013, 11.351, -2.007], [-12.04, 11.351, -2.007], [0.0, 5.676, -2.007], [-8.027, 9.932, 0.0], [-4.013, 4.257, 0.0], [-4.013, 9.932, 0.0], [-8.027, 15.608, 0.0], [0.0, 4.257, 0.0], [-6.02, 14.189, 0.0], [-2.007, 8.514, 0.0], [-6.02, 8.514, 0.0], [-10.033, 14.189, 0.0], [-2.007, 2.838, 0.0], [-6.02, 12.77, 2.007], [-2.007, 7.095, 2.007], [-6.02, 7.095, 2.007], [-10.033, 12.77, 2.007], [2.007, 7.095, 2.007], [-8.027, 11.351, 2.007], [-4.013, 5.676, 2.007], [-4.013, 11.351, 2.007], [0.0, 0.0, 2.007], [0.0, 5.676, 2.007], [-8.027, 9.932, 4.013], [-4.013, 4.257, 4.013], [-4.013, 9.932, 4.013], [-8.027, 15.608, 4.013], [0.0, 4.257, 4.013], [-6.02, 14.189, 4.013], [-2.007, 8.514, 4.013], [-6.02, 8.514, 4.013], [-10.033, 14.189, 4.013], [-2.007, 2.838, 4.013], [-6.02, 12.77, 6.02], [-2.007, 7.095, 6.02], [-6.02, 7.095, 6.02], [-10.033, 12.77, 6.02], [2.007, 7.095, 6.02], [-8.027, 11.351, 6.02], [-4.013, 5.676, 6.02], [-4.013, 11.351, 6.02], [0.0, 0.0, 6.02], [0.0, 5.676, 6.02], [-4.013, 9.902, 8.002], [-0.01, 4.28, 8.036], [1.993, 2.842, 8.027], [-6.024, 14.208, 8.021], [-1.995, 2.828, 8.038], [-8.036, 15.622, 8.057], [-8.016, 9.939, 8.039], [-4.006, 4.259, 8.047], [-6.024, 8.488, 8.049], [-2.002, 8.496, 8.064], [-4.042, 11.321, 9.986], [2.033, 7.068, 10.045], [-10.032, 12.753, 10.017], [-6.007, 12.778, 10.013], [-0.028, 5.732, 10.027], [-8.012, 11.352, 10.057], [-6.047, 7.056, 10.064], [-4.013, 5.673, 10.074], [-8.003, 16.968, 10.14], [-2.043, 7.163, 10.158], [0.006, 4.287, 11.98], [1.998, 2.826, 12.0], [-1.993, 2.84, 12.019], [-4.141, 10.038, 12.079], [-4.005, 4.251, 12.08], [-6.06, 8.439, 12.107], [-5.876, 14.074, 12.117], [-7.983, 9.989, 12.116], [-7.958, 15.494, 12.193], [-2.075, 8.609, 12.23], [-5.038, 11.959, 13.553], [-10.257, 12.684, 14.161], [-7.789, 11.266, 14.242], [-6.319, 7.197, 14.298], [-0.202, 5.681, 14.249], [2.495, 7.319, 14.336], [-4.039, 5.623, 14.358], [-8.023, 16.26, 14.583], [-2.167, 7.72, 14.567], [-6.249, 14.027, 15.054], [-4.704, 9.422, 15.01], [0.263, 3.168, 15.744], [-2.209, 10.416, 15.849], [1.795, 5.457, 16.253], [-7.395, 9.114, 16.213], [-8.826, 13.954, 16.223], [-9.628, 11.013, 16.35], [-2.884, 2.626, 16.611], [-4.528, 12.111, 16.364], [-2.041, 5.31, 16.25], [-1.758, 8.077, 17.342], [-7.127, 11.653, 17.61], [-8.024, 16.237, 17.852], [-10.799, 13.116, 18.072], [-6.084, 6.96, 17.709], [0.093, 6.238, 18.303], [-4.95, 9.666, 17.864], [-5.78, 14.264, 17.954], [-4.208, 4.871, 17.955], [-0.859, 3.592, 18.333], [1.759, 4.266, 19.573], [-3.282, 2.902, 19.779], [-3.742, 7.497, 19.194], [-4.454, 12.083, 19.348], [-9.359, 11.046, 19.422], [-8.176, 13.708, 19.363], [-1.004, 1.161, 19.799], [-2.013, 5.542, 20.044], [-2.469, 10.036, 19.561], [-7.284, 9.095, 19.455], [-10.403, 13.106, 21.165], [0.648, 6.225, 21.41], [-4.307, 4.951, 21.47], [-4.862, 9.59, 21.07], [-5.651, 14.185, 20.965], [-7.716, 16.052, 21.148], [-0.507, 3.566, 21.455], [-1.577, 7.992, 21.437], [-6.129, 6.942, 20.954], [-6.938, 11.524, 20.949], [-7.94, 13.599, 22.709], [-0.872, 1.079, 22.864], [-1.91, 5.563, 23.092], [-2.761, 10.176, 22.896], [-7.379, 8.963, 22.622], [1.971, 4.146, 22.93], [-3.05, 2.94, 23.087], [-4.049, 7.439, 22.897], [-4.793, 12.113, 22.715], [-9.363, 10.936, 22.71], [-7.626, 15.913, 24.436], [-0.539, 3.565, 24.561], [-1.63, 8.021, 24.578], [-6.659, 6.931, 24.528], [-7.137, 11.493, 24.353], [-10.424, 13.031, 24.36], [0.566, 6.19, 24.554], [-4.514, 4.984, 24.617], [-5.142, 9.53, 24.373], [-5.425, 14.079, 24.748], [2.012, 4.024, 26.026], [-2.94, 3.068, 26.127], [-3.991, 7.414, 26.025], [-4.983, 11.587, 26.289], [-9.363, 11.052, 26.093], [-7.921, 13.505, 26.262], [-0.837, 1.091, 25.859], [-1.648, 5.709, 26.385], [-2.63, 9.816, 26.513], [-7.11, 9.449, 26.48]]}, "structure_relaxed_in_r2scan": {"lattice_angstrom": [[4.013, 5.676, 0.0], [-12.04, 11.351, 0.0], [-6.554, 1.976, 47.524]], "species": ["Au", "In", "Au", "Au", "In", "Au", "In", "In", "Au", "In", "Au", "Au", "Au", "Au", "Au", "Au", "Au", "Au", "Au", "In", "In", "In", "Au", "In", "Au", "Au", "Au", "In", "In", "Au", "Au", "Ge", "Ge", "Ge", "Ge", "Ge", "Ge", "Ge", "Ge", "Ge", "Ge", "Ge", "Ge", "Ge", "Ge", "Ge", "Ge", "Ge", "Ge", "Ge", "Ge", "Ge", "Ge", "Ge", "Ge", "Ge", "Ge", "Ge", "Ge", "Ge", "Ge", "Ge", "Ge", "Ge", "Ge", "Ge", "Ge", "Ge", "Ge", "Ge", "Ge", "Ge", "Ge", "Ge", "Ge", "Ge", "Ge", "Ge", "Ge", "Ge", "Ge", "Ge", "Ge", "Ge", "Ge", "Ge", "Ge", "Ge", "Ge", "Ge", "Ge", "Ge", "Ge", "Ge", "Ge", "Ge", "Ge", "Ge", "Ge", "Ge", "Ge", "Ge", "Ge", "Ge", "Ge", "Ge", "Ge", "Ge", "Ge", "Ge", "Ge", "Ge", "Ge", "Ge", "Ge", "Ge", "Ge", "Ge", "Ge", "Ge", "Ge", "Ge", "Ge", "Ge", "Ge", "Ge", "Ge", "Ge", "Ge", "Ge", "Ge", "Ge", "Ge", "Ge", "Ge", "Ge", "Ge", "Ge", "Ge", "Ge", "Ge", "Ge", "Ge", "Ge", "Ge", "Ge", "Ge", "Ge", "Ge", "Ge", "Ge", "Ge", "Ge", "Ge", "Ge", "Ge", "Ge", "Ge", "Ge", "Ge", "Ge", "Ge", "Ge", "Ge", "Ge", "Ge", "Ge", "Ge", "Ge", "Ge", "Ge", "Au", "In", "Au", "Au", "In", "In", "In", "Au", "Au", "In", "In", "Au", "Au", "Au", "Au", "Au", "Au", "Au", "Au", "Au", "In", "In", "In", "Au", "In", "Au", "Au", "Au", "Au", "In", "Au", "Au", "Au", "Au", "Au", "Au", "Au", "Au", "Au", "Au", "In", "In", "In", "In", "In", "Au", "Au", "Au", "Au", "Au", "Au", "Au", "Au", "Au", "Au", "Au", "Au", "Au", "Au", "Au", "In", "In", "In", "In", "In", "Au", "Au", "Au", "Au", "Au", "Au", "Au", "Au", "Au", "Au", "Au", "Au", "Au", "Au", "Au"], "cartesian_positions_angstrom": [[0.049, 4.847, -20.428], [-9.603, 14.556, -19.906], [-5.253, 8.58, -20.098], [-5.873, 12.678, -20.141], [-8.48, 9.998, -20.088], [-0.808, 9.454, -19.15], [-2.961, 6.416, -20.046], [-3.642, 10.985, -19.484], [-10.452, 11.72, -19.452], [1.701, 7.27, -19.559], [-2.066, 4.258, -18.581], [-3.402, 8.228, -18.06], [-7.122, 14.609, -18.466], [-7.49, 8.02, -18.501], [0.162, 2.405, -18.211], [-6.309, 10.696, -18.205], [-0.841, 6.83, -17.99], [-5.484, 6.162, -17.873], [1.353, 5.029, -17.895], [-8.577, 12.351, -17.46], [-8.134, 16.886, -17.121], [-5.4, 12.927, -16.782], [1.668, 7.691, -16.594], [-5.668, 8.506, -16.307], [-3.782, 10.543, -16.48], [-3.627, 4.703, -16.354], [-8.178, 9.854, -16.174], [-0.674, 4.2, -16.068], [-1.663, 8.641, -16.014], [-10.049, 14.313, -16.072], [-7.049, 14.873, -15.557], [1.991, 6.916, -14.242], [-4.024, 11.487, -14.161], [-8.097, 11.276, -14.12], [-5.995, 7.179, -14.03], [-7.942, 16.895, -14.115], [-4.009, 5.713, -14.12], [-10.036, 12.801, -14.108], [-6.162, 12.83, -14.029], [-0.057, 5.599, -13.93], [-1.981, 7.103, -13.901], [-2.019, 2.713, -12.172], [-4.02, 10.022, -12.11], [-3.974, 4.24, -12.112], [-5.996, 8.565, -12.027], [-8.043, 9.919, -12.056], [-10.037, 14.171, -12.048], [-6.04, 14.186, -11.98], [-2.019, 8.586, -11.981], [-8.04, 15.604, -12.01], [-0.044, 4.165, -11.979], [1.974, 7.073, -10.081], [-5.995, 7.11, -10.048], [-4.003, 11.379, -10.059], [-3.996, 5.667, -10.083], [-0.028, 5.643, -10.022], [-2.006, 7.112, -10.018], [-8.039, 11.335, -10.04], [3.997, 5.686, -10.028], [-10.033, 12.764, -10.036], [-6.028, 12.755, -10.007], [-2.023, 2.818, -8.053], [-4.005, 9.946, -8.044], [-6.008, 8.51, -8.029], [-4.01, 4.268, -8.046], [-6.029, 14.19, -8.017], [1.998, 2.833, -8.03], [-2.006, 8.518, -8.015], [-8.035, 15.613, -8.026], [-8.023, 9.925, -8.03], [-0.016, 4.247, -8.014], [-6.02, 12.77, -6.02], [-2.007, 7.095, -6.02], [-6.02, 7.095, -6.02], [-10.033, 12.77, -6.02], [2.007, 7.095, -6.02], [-8.027, 11.351, -6.02], [-4.013, 5.676, -6.02], [-4.013, 11.351, -6.02], [0.0, 0.0, -6.02], [0.0, 5.676, -6.02], [-8.027, 9.932, -4.013], [-4.013, 4.257, -4.013], [-4.013, 9.932, -4.013], [-8.027, 15.608, -4.013], [0.0, 4.257, -4.013], [-6.02, 14.189, -4.013], [-2.007, 8.514, -4.013], [-6.02, 8.514, -4.013], [-10.033, 14.189, -4.013], [-2.007, 2.838, -4.013], [-6.02, 12.77, -2.007], [-2.007, 7.095, -2.007], [-6.02, 7.095, -2.007], [-10.033, 12.77, -2.007], [2.007, 7.095, -2.007], [-8.027, 11.351, -2.007], [-4.013, 5.676, -2.007], [-4.013, 11.351, -2.007], [-12.04, 11.351, -2.007], [0.0, 5.676, -2.007], [-8.027, 9.932, 0.0], [-4.013, 4.257, 0.0], [-4.013, 9.932, 0.0], [-8.027, 15.608, 0.0], [0.0, 4.257, 0.0], [-6.02, 14.189, 0.0], [-2.007, 8.514, 0.0], [-6.02, 8.514, 0.0], [-10.033, 14.189, 0.0], [-2.007, 2.838, 0.0], [-6.02, 12.77, 2.007], [-2.007, 7.095, 2.007], [-6.02, 7.095, 2.007], [-10.033, 12.77, 2.007], [2.007, 7.095, 2.007], [-8.027, 11.351, 2.007], [-4.013, 5.676, 2.007], [-4.013, 11.351, 2.007], [0.0, 0.0, 2.007], [0.0, 5.676, 2.007], [-8.027, 9.932, 4.013], [-4.013, 4.257, 4.013], [-4.013, 9.932, 4.013], [-8.027, 15.608, 4.013], [0.0, 4.257, 4.013], [-6.02, 14.189, 4.013], [-2.007, 8.514, 4.013], [-6.02, 8.514, 4.013], [-10.033, 14.189, 4.013], [-2.007, 2.838, 4.013], [-6.02, 12.77, 6.02], [-2.007, 7.095, 6.02], [-6.02, 7.095, 6.02], [-10.033, 12.77, 6.02], [2.007, 7.095, 6.02], [-8.027, 11.351, 6.02], [-4.013, 5.676, 6.02], [-4.013, 11.351, 6.02], [0.0, 0.0, 6.02], [0.0, 5.676, 6.02], [-4.006, 9.905, 7.999], [-0.008, 4.28, 8.031], [2.0, 2.853, 8.022], [-6.021, 14.211, 8.02], [-1.993, 2.828, 8.042], [-8.025, 15.624, 8.066], [-8.013, 9.942, 8.041], [-4.0, 4.261, 8.045], [-6.021, 8.494, 8.046], [-1.996, 8.504, 8.063], [-4.023, 11.338, 9.97], [2.038, 7.069, 10.047], [-10.026, 12.778, 10.014], [-6.01, 12.77, 9.999], [-0.021, 5.735, 10.018], [-8.02, 11.364, 10.056], [-6.018, 7.055, 10.052], [-3.988, 5.674, 10.067], [-7.988, 16.988, 10.142], [-2.036, 7.173, 10.15], [0.012, 4.262, 11.958], [2.031, 2.844, 12.017], [-2.005, 2.841, 12.034], [-4.114, 10.03, 12.047], [-4.003, 4.268, 12.084], [-6.041, 8.445, 12.099], [-5.879, 14.099, 12.087], [-7.968, 9.986, 12.109], [-7.935, 15.52, 12.203], [-2.057, 8.611, 12.235], [-5.037, 11.954, 13.509], [-10.238, 12.664, 14.158], [-7.798, 11.223, 14.241], [-6.318, 7.16, 14.244], [-0.231, 5.695, 14.189], [2.596, 7.432, 14.376], [-4.022, 5.57, 14.41], [-8.025, 16.232, 14.63], [-2.139, 7.73, 14.574], [-6.123, 14.109, 15.01], [-4.652, 9.363, 14.968], [0.453, 3.209, 15.712], [-2.21, 10.431, 15.894], [1.737, 5.612, 16.199], [-7.393, 9.082, 16.179], [-8.632, 13.808, 16.182], [-9.578, 11.035, 16.42], [-2.936, 2.712, 16.58], [-4.542, 12.089, 16.346], [-2.01, 5.395, 16.297], [-1.788, 8.091, 17.372], [-7.072, 11.59, 17.643], [-8.081, 16.209, 17.717], [-10.773, 13.084, 18.02], [-6.111, 6.946, 17.724], [0.102, 6.282, 18.305], [-4.958, 9.623, 17.786], [-5.771, 14.29, 17.903], [-4.203, 4.871, 17.979], [-0.843, 3.585, 18.226], [1.736, 4.217, 19.52], [-3.261, 2.9, 19.849], [-3.786, 7.472, 19.204], [-4.511, 12.035, 19.307], [-9.418, 11.033, 19.457], [-8.183, 13.691, 19.232], [-1.047, 1.134, 19.61], [-2.002, 5.534, 19.967], [-2.496, 9.991, 19.505], [-7.314, 9.082, 19.418], [-10.434, 13.125, 21.111], [0.665, 6.17, 21.371], [-4.302, 4.976, 21.402], [-4.901, 9.582, 21.004], [-5.709, 14.122, 20.884], [-7.806, 15.994, 21.018], [-0.533, 3.56, 21.353], [-1.57, 7.969, 21.427], [-6.209, 6.89, 20.888], [-6.963, 11.499, 20.904], [-7.943, 13.597, 22.648], [-0.798, 1.053, 22.696], [-1.921, 5.58, 23.111], [-2.777, 10.241, 22.753], [-7.422, 8.948, 22.5], [1.968, 4.124, 22.9], [-2.993, 2.927, 22.943], [-4.061, 7.438, 22.739], [-4.917, 12.114, 22.761], [-9.428, 10.892, 22.529], [-7.606, 15.908, 24.35], [-0.501, 3.564, 24.401], [-1.598, 8.055, 24.431], [-6.614, 6.953, 24.331], [-7.272, 11.452, 24.29], [-10.339, 12.964, 24.295], [0.589, 6.22, 24.446], [-4.506, 4.982, 24.454], [-5.143, 9.54, 24.194], [-5.409, 14.198, 24.628], [1.965, 3.996, 25.928], [-2.95, 3.114, 25.979], [-4.009, 7.431, 25.84], [-4.978, 11.583, 26.077], [-9.364, 11.056, 26.199], [-7.905, 13.523, 26.188], [-0.832, 1.087, 25.617], [-1.647, 5.772, 26.276], [-2.577, 9.788, 26.362], [-7.102, 9.425, 26.283]]}}], "notes_on_the_results": {"notes": ["at hole barriers under 0.02 eV the Fermi level is inside r²SCAN's own valence band, whose holes may hold the barrier up", "the search could add or remove atoms at the chemical potentials given, as if from a reservoir, and the interface energy includes what that gained; had the two crystals been their only source, with pure elements left over, the same cells would give 0.46 J/m², or less if those elements reacted in turn"]}, "run_times": ["structure search with the learned potential PET-MAD, 4 runs (181 to 251 atoms): 839 to 1,560 s each on 16 vCPUs (AMD EPYC).", "r²SCAN relaxation in our DFT code, 4 runs (181 to 251 atoms): 239 to 773 s each on 60 vCPUs (Intel Xeon).", "r²SCAN single point in our DFT code (235 atoms): 1,336 s on 60 vCPUs (AMD EPYC).", "r²SCAN single point in our DFT code, 3 runs (181 to 251 atoms): 315 to 435 s each on 60 vCPUs (AMD EPYC, Intel Xeon)."]}